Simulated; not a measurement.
{"formula": "BaPtCuGa", "space_group": "R3m", "property": "plasma frequency and Fermi velocity", "method": {"name": "r²SCAN", "program": "The DFT code and BoltzTraP2 26.3.1", "known_error": "In our tests on 28 metals, its plasma frequencies missed the measured ones by 13% in the median and were mostly too high, most of all in the magnets Fe and FeSn, at 1.7 and 2.6 times the measured."}, "notes": ["BoltzTraP2 interpolated the bands from 264 irreducible k-points. The sums over the Fermi surface are at 300 K, without spin–orbit coupling. The plasma frequency is Drude's, unscreened. All electrons are taken to have one mean free path λ, which isn't calculated. Correlations that make electrons heavier are left out."], "values": {"plasma_frequency_eV": 4.99, "rms_fermi_velocity_1e5_m_per_s": 6.42, "resistivity_times_mean_free_path_1e-16_ohm_m2": 14.2, "lowest_plasma_frequency_eV": 2.4, "highest_plasma_frequency_eV": 5.87, "resistivity_times_mean_free_path_along_best_axis_1e-16_ohm_m2": 10.8, "resistivity_times_mean_free_path_along_worst_axis_1e-16_ohm_m2": 38.8}, "structure": {"cell": {"a": 4.377, "c": 16.879}, "sites": [["Ba", "3a", 0, 0, 0], ["Pt", "3a", 0, 0, 0.1921], ["Cu", "3a", 0, 0, 0.8145], ["Ga", "3a", 0, 0, 0.5096]], "relaxed_in": "r²SCAN", "starting_structure": "a calculated one from the Alexandria database"}, "ground_state": {"method": "r²SCAN", "program": "dft", "energy_above_hull_meV_per_atom": 82, "magnetic_order": "none"}, "notes_on_the_results": {"notes": ["The plasma frequency is 5.87 eV in the ab plane and 2.40 along c, with a root mean square of 4.99. On their own k-mesh, these sums have 0.54 states per eV and atom at the Fermi level.", "The resistivity times λ is 10.8 × 10⁻¹⁶ Ω m² in the ab plane and 38.8 along c, with a harmonic mean of 14.2."]}, "run_times": {"this_property": ["r²SCAN single point with band energies, 3 runs (4 atoms, 675 k-points): from 17 s (bands at 98 k-points) to 33 s (bands at 264 k-points) on 4 vCPUs (AMD EPYC), summing to 81 s.", "BoltzTraP2, band interpolation and Boltzmann transport, 2 runs (4 atoms, 2 bands): 8 s (98 irreducible k-points) and 8 s (264 irreducible k-points) on 4 vCPUs (AMD EPYC).", "Together these used 6.5 vCPU-minutes."]}}